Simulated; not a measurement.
{"material": "Pd2B", "structure_type": "space group Pnnm", "space_group": "Pnnm (58)", "method": "Plane-wave PAW DFT, on a perfect, fully ordered crystal. r²SCAN, PBEsol and RPBE each relaxed it at 0 K within its space group, and searched its primitive cell for a lower electronic or magnetic state. Each keeps its own lattice. The main method is r²SCAN, whose lattice and moments any further method takes, with no such search. Spin–orbit coupling is left out unless it's named. The linearised Boltzmann equation was solved with harmonic phonons and their couplings from density-functional perturbation theory. It leaves out thermal expansion, anharmonicity, defects, and scattering by other electrons or by spins. A mean resistivity is that of the mean conductivity. A mean free path is the Fermi surface's ρλ over the resistivity, unless it's weighted by the current.", "lab_check": "This method missed its lab check. At room temperature the main method differed from the measured phonon-limited resistivities of 10 compounds by a factor of 1.6 on average (7 too low). Studies of one compound can differ by 70%. It differed from 16 less certain values, most of which include defects' resistance, by a factor of 1.9 on average (15 too low).", "conventional_cell_by_method": {"r²SCAN": {"a_A": 4.7089, "b_A": 5.1364, "c_A": 3.1474}, "PBEsol": {"a_A": 4.7021, "b_A": 5.08, "c_A": 3.1165}, "RPBE": {"a_A": 4.8155, "b_A": 5.1801, "c_A": 3.1785}}, "primitive_cell_in_r²SCAN": {"vectors_A": [[4.7089, 0.0, 0.0], [0.0, 5.1364, 0.0], [0.0, 0.0, 3.1474]], "fractional_sites": [["Pd", 0.2552, 0.3437, 0.0], ["Pd", 0.7448, 0.6563, 0.0], ["Pd", 0.2448, 0.8437, 0.5], ["Pd", 0.7552, 0.1563, 0.5], ["B", 0.0, 0.0, 0.0], ["B", 0.5, 0.5, 0.5]]}, "by_method": {"r²SCAN": {"resistivity_uohm_cm": {"295 K": {"along a": 10.3, "along b": 7.65, "along c": 22.8, "mean": 11.0}, "373 K": {"along a": 13.3, "along b": 9.89, "along c": 29.4, "mean": 14.3}, "673 K": {"along a": 24.6, "along b": 18.3, "along c": 54.2, "mean": 26.4}}, "at_295_K": {"mean_free_path_nm": {"along a": 12.6, "along b": 10.1, "along c": 9.87}, "current_weighted_mean_free_path_nm": {"along a": 13.6, "along b": 11.1, "along c": 11.1}}, "on_the_0_K_Fermi_surface": {"electron_phonon_coupling": 0.328, "transport_coupling": {"along a": 0.337, "along b": 0.356, "along c": 0.374}, "log_mean_phonon_meV": 13.9, "squared_plasma_energy_eV2": {"along a": 35.6, "along b": 49.5, "along c": 17.0}}}, "PBEsol": {"resistivity_uohm_cm": {"295 K": {"along a": 9.97, "along b": 7.39, "along c": 22.7, "mean": 10.7}, "373 K": {"along a": 12.9, "along b": 9.55, "along c": 29.3, "mean": 13.9}, "673 K": {"along a": 23.9, "along b": 17.7, "along c": 54.1, "mean": 25.7}}, "at_295_K": {"mean_free_path_nm": {"along a": 12.8, "along b": 10.3, "along c": 9.95}, "current_weighted_mean_free_path_nm": {"along a": 13.7, "along b": 11.2, "along c": 11.1}}, "on_the_0_K_Fermi_surface": {"electron_phonon_coupling": 0.3, "transport_coupling": {"along a": 0.313, "along b": 0.33, "along c": 0.349}, "log_mean_phonon_meV": 14.0, "squared_plasma_energy_eV2": {"along a": 34.4, "along b": 47.9, "along c": 16.1}}}, "RPBE": {"resistivity_uohm_cm": {"295 K": {"along a": 10.8, "along b": 8.06, "along c": 23.6, "mean": 11.6}, "373 K": {"along a": 13.9, "along b": 10.4, "along c": 30.4, "mean": 14.9}, "673 K": {"along a": 25.5, "along b": 19.1, "along c": 55.5, "mean": 27.4}}, "at_295_K": {"mean_free_path_nm": {"along a": 11.9, "along b": 9.59, "along c": 9.43}, "current_weighted_mean_free_path_nm": {"along a": 13.0, "along b": 10.5, "along c": 10.3}}, "on_the_0_K_Fermi_surface": {"electron_phonon_coupling": 0.317, "transport_coupling": {"along a": 0.32, "along b": 0.341, "along c": 0.35}, "log_mean_phonon_meV": 13.6, "squared_plasma_energy_eV2": {"along a": 32.5, "along b": 45.7, "along c": 15.7}}}, "r²SCAN with spin–orbit coupling": {"resistivity_uohm_cm": {"295 K": {"along a": 10.5, "along b": 7.86, "along c": 23.1, "mean": 11.3}, "373 K": {"along a": 13.6, "along b": 10.2, "along c": 29.9, "mean": 14.6}, "673 K": {"along a": 25.3, "along b": 18.9, "along c": 55.1, "mean": 27.1}}, "at_295_K": {"mean_free_path_nm": {"along a": 12.5, "along b": 9.94, "along c": 9.68}, "current_weighted_mean_free_path_nm": {"along a": 13.5, "along b": 10.9, "along c": 10.8}}, "on_the_0_K_Fermi_surface": {"electron_phonon_coupling": 0.328, "transport_coupling": {"along a": 0.337, "along b": 0.355, "along c": 0.373}, "log_mean_phonon_meV": 13.9, "squared_plasma_energy_eV2": {"along a": 34.9, "along b": 48.3, "along c": 16.9}}}}, "mean_resistivity_at_295_K": {"range_across_methods_as_percent_of_their_mean": 7.5, "over_copper's_in_the_same_functional": {"r²SCAN": 6.65, "PBEsol": 6.62, "RPBE": 6.2, "r²SCAN with spin–orbit coupling": 6.81}}, "convergence_in_r²SCAN_at_295_K": {"meshes": {"electrons": [12, 12, 20], "phonons": [3, 3, 4], "scattering": [12, 12, 20]}, "compared_with": "only a scattering mesh of half the divisions", "largest_change_of_the_resistivity_along_an_axis_percent": -0.4}, "run_times": ["r²SCAN relaxation of the crystal, with a search for lower electronic states, in the DFT code (6 atoms): 80 s on 32 vCPUs (Intel Xeon).", "PBEsol relaxation of the crystal, with a search for lower electronic states, in the DFT code (6 atoms): 34 s on 32 vCPUs (AMD EPYC).", "RPBE relaxation of the crystal, with a search for lower electronic states, in the DFT code (6 atoms): 88 s on 32 vCPUs (AMD EPYC 9755).", "r²SCAN phonons and phonon-limited resistivity, in the DFT code, 2 runs (6 atoms): 73 to 124 s each on one H100.", "PBEsol phonons and phonon-limited resistivity, in the DFT code (6 atoms): 1,133 s on 32 vCPUs (AMD EPYC 9755).", "RPBE phonons and phonon-limited resistivity, in the DFT code (6 atoms): 895 s on 32 vCPUs (AMD EPYC 9755).", "r²SCAN with spin–orbit coupling phonons and phonon-limited resistivity, in the DFT code (6 atoms): 9,145 s on 32 vCPUs (Intel Xeon).", "PBEsol phonons and phonon-limited resistivity, in the DFT code (6 atoms): 91 s on one H100.", "RPBE phonons and phonon-limited resistivity, in the DFT code (6 atoms): 62 s on one H100.", "r²SCAN with spin–orbit coupling phonons and phonon-limited resistivity, in the DFT code (6 atoms): 326 s on one H100."]}